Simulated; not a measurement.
{"formula": "AgClF", "space_group": "C2/c", "property": "band gap", "method": {"name": "HSE06, without phonons or spin–orbit coupling", "program": "dft", "known_error": "We have no test on such magnets, and in our tests on 44 magnetic insulators of 3d metals HSE06 missed the measured gap by 0.7 eV on average."}, "notes": ["Whether the gap is direct is judged in the zone of the magnetic cell, which is twice as large as the crystal's primitive cell and folds its bands.", "The remaining notes are on the crystal's structure and ground state.", "r²SCAN can choose the wrong magnetic order, or give one to a crystal that really has none."], "structure": {"cell": {"a": 5.893, "b": 5.772, "c": 7.216, "beta": 100.89}, "sites": [["Ag", "4c", 0.25, 0.25, 0], ["Cl", "4e", 0, 0.5348, 0.25], ["F", "4a", 0, 0, 0]], "relaxed_in": "r²SCAN", "starting_structure": "a calculated one from the Open Quantum Materials Database"}, "values": {"band_gap_eV": 1.65, "gap_type": "indirect, but nearly direct", "least_direct_gap_eV": 1.67, "sizes_of_the_largest_moments_within_atomic_spheres_μB": {"Ag": 0.44}}, "ground_state": {"method": "r²SCAN", "program": "dft", "energy_above_hull_meV_per_atom": 4, "band_gap_eV": 0.19, "magnetic_order": "antiferromagnetic"}, "run_times": {"this_property": ["HSE06 single point with band energies, 2 runs (12 atoms, 30 k-points, spin-polarised): 16 s (bands at 5 k-points) and 48 s (bands at 11 k-points) on 16 vCPUs."]}}